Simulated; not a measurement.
{"formula": "LiTiPdGa", "space_group": "F-43m", "property": "band gap", "method": {"name": "HSE06, without phonons or spin–orbit coupling, but for the values that name the coupling", "program": "dft", "known_error": "In our tests on nine compounds of Pd, Pt or Ir without moments, none an oxide, fluoride or chloride, HSE06 missed the measured gap by 0.3 eV on average, either way."}, "notes": ["HSE06's band edges were sought on its k-mesh, at points where the ground state's bands lie at or near their edges, and where its own levels pointed to a narrower gap. So a place that symmetry doesn't fix is usually taken from those bands, and is only rough.", "Coordinates of k are in the reciprocal axes of the conventional cell."], "values": {"band_gap_eV": 1.13, "gap_type": "indirect", "valence_top_at": "near k = (0.33, 0.33, 0)", "conduction_bottom_at": "X", "least_direct_gap_eV": 1.67, "least_direct_gap_at": "near k = (0.33, 0.33, 0)", "band_gap_with_spin_orbit_eV": 1.13}, "structure": {"cell": {"a": 6.092}, "sites": [["Li", "4a", 0, 0, 0], ["Ti", "4c", 0.25, 0.25, 0.25], ["Pd", "4b", 0.5, 0.5, 0.5], ["Ga", "4d", 0.75, 0.75, 0.75]], "relaxed_in": "r²SCAN", "starting_structure": "a calculated one from the Open Quantum Materials Database"}, "ground_state": {"method": "r²SCAN", "program": "dft", "energy_above_hull_meV_per_atom": 0, "band_gap_eV": 0.91, "magnetic_order": "none"}, "notes_on_the_results": {"notes": ["Spin–orbit coupling doesn't change the gap in r²SCAN on this structure, and so is taken not to change HSE06's."]}, "run_times": {"this_property": ["HSE06 single point with band energies (4 atoms, 7×7×7 k-mesh, bands at 5 k-points): 19 s on 16 vCPUs (Intel Xeon).", "r²SCAN+SOC single point with band energies (4 atoms, 7×7×7 k-mesh, with a search for the band edges over many further k-points): 17 s on 4 vCPUs (Intel Xeon).", "Together these used 6.2 vCPU-minutes.", "Of these, the runs added for a study of the band edges with spin–orbit coupling (methods run: r²SCAN+SOC) used 68 vCPU-seconds.", "A calculation may also rest on runs that weren't added for it."]}}